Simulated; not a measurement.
{"subject": "A step of wet etching: the B–O bond of B(OH)₂–OB(OH)₂, attacked in water by H₃O⁺ (hydrolysis), with 3 further water molecules", "context": "The cluster is a free molecule that stands for one site of B₂O₃, with no lattice to hold it. The etchant is met in acid baths. Clusters and etchants are crossed systematically, so this needn't be a workable etch, and one step's rate isn't a film's etch rate.", "cluster_smiles": "OB(O)[O:2][B:1](O)O", "etchant_smiles": "[OH3+:3]", "numbered_atoms": "1 is the centre, 2 leaves it, and 3 or an atom like it attacks. Protons on N, O, S and halogens are free to move, so the names are of the starting forms.", "total_charge": 1, "method": {"search": "A learned potential (OrbMol-v2), with a correction for the solvent that we fitted to DFT, searched at random for the complexes, intermediates and saddles, with protons passing directly or by way of the other molecules. It kept only paths on which the named etchant breaks the named bond, though a water may bind the centre too, and which leave the cluster's other bonds whole. So an attack by another of the molecules, on another bond or on a capping group may be faster. Most of that search ran on a quicker network that we taught to copy the potential, which then refined the lowest. All structures are closed shells, so no path by way of radicals, or of the solid's own electrons and holes, was searched.", "structures_and_vibrations": "B3LYP-D4 in PySCF, in a C-PCM continuum of water with SMD's radii (but at least 2 Å for metals), then converged the lowest candidates, followed each saddle downhill to both its ends by relaxations in short steps, and gave the vibrations, by differences of its forces. Its basis is def2-SVP on H to F, and def2-TZVP on heavier atoms without the main groups' f functions, with diffuse functions on N, chalcogens and halogens. Every structure, vibration and energy here is from DFT or beyond. ", "energies": "Final energies are single points by PySCF, in the def2-TZVPD basis with density fitting, in SMD's continuum of water at 25 °C, with SMD18's radii for Br and I and at least 2 Å for each metal. Elements past Kr have def2's scalar-relativistic core potentials, and there is no other relativity, no spin–orbit coupling and no counterpoise correction. The second continuum is C-PCM, with 1.2 times the van der Waals radii (1.32 Å for H, and at least 2.4 Å for metals) and no surface tensions. The values in a vacuum are on the same structures. There most ions with two or more negative charges don't bind their last electrons, which only the basis holds in. CCSD(T) is a composite estimate of its basis limit in a vacuum, with ωB97M-V's solvation energy added: Hartree–Fock in quadruple zeta, MP2's correlation extrapolated from triple and quadruple zeta (both by PySCF), and Psi4's DLPNO-CCSD(T) less its local MP2 in triple zeta, with its normal cut-offs, but for a tight one on pairs and looser ones on triples. The bases are jun-cc-pV(n+d)Z for H, B to F and Al to Cl, cc-pwCVnZ for the d block, and aug-cc-pwCVnZ less its highest diffuse shell for the heavier p block, with core potentials from Cu on. The d block's outer cores and the heavier p block's d shells are correlated, and other cores are frozen. On 14 small reactions of ours, the local approximation was 0.014 eV (0.6% of their mean size) from canonical CCSD(T) on average, and at most 0.04 eV (3%), and bound every complex a little too weakly.", "charges_and_bond_orders": "Charges, Wiberg's bond orders (both in intrinsic atomic orbitals) and frontier levels are ωB97M-V's in SMD. Atoms are numbered by their lines in that point's own structure, and angles are in degrees.", "free_energies": "A free energy adds to each method's energy the zero-point and thermal terms of a rigid rotor and harmonic oscillator, with Grimme's free-rotor entropy for soft modes, at 1 mol/L. Each state is the lowest arrangement that was found for it, with no symmetry number or entropy of conformers, so values are for one bond. Changes of conformer and of hydrogen bonds, the moves of protons away from an intermediate's centre or within the reactants' and products' complexes, and a metal's uptake of water are all taken to be fast.", "barriers_and_rates": "The barrier is the largest rise in free energy along the path, from the separate reactants, their complex, or any intermediate that is reached before that rise's top. B3LYP-D4, with estimated thermal terms, judges which minima off the path are so reached. But where such a minimum seemed deep enough to raise the barrier, and its way in lay within about 30 kJ/mol of that top, ωB97M-V at 25 °C settles it for all methods. Every method's barrier is along the path that is lowest by ωB97M-V, which needn't be its own lowest. Rates are Eyring's, with no tunnelling or recrossing. The continuum is that of pure water at 25 °C at every temperature, which is a rough stand-in for a hot or concentrated bath, and its own entropy is counted in the energy. Bringing molecules together costs a gas's entropy here, so a barrier from the separate reactants probably grows too fast with temperature, by roughly 15 kJ/mol in 100 K, and these rates give no reliable activation energy."}, "known_errors": "These calculations missed their check against measurements, in every method. On 31 measured rates of molecules in water, ωB97M-V's barriers are 13 kJ/mol (17%) off on average, which is over a hundredfold in rate. It orders 49 of 53 clearly different pairs of molecules' rates rightly, but its differences are about as far off as the measured ones are large. Against 19 etch rates of Si, Ge and their compounds, each taken as one site's barrier, it's 27 kJ/mol (30%) off, and orders only 16 of 21 clear pairs rightly, so it doesn't predict selectivities. Its 22 activation energies are 30 kJ/mol (51%) too low on average. No molecule tested an oxidation, fluoride's attack on Si, or any bond of Si or Ge but Si–O, and nothing tested HfO₂, ZrO₂, a low-k film or any III–V compound but AlN. For four reactions of fluoroborates, ωB97M-V's barriers are 16 kJ/mol (17%) off on average. H₃O⁺ has to stay beside the bond, and one of its own few waters attacks, so its barrier is probably higher than in a bath. Water's own path also runs in such a bath, so a barrier above water's doesn't mean that this etchant slows the step. In our own tests, three new searches in place of the one, with an earlier and less thorough way of following them up, moved 102 barriers by 4 kJ/mol (6%) on average, 13 of them by over 10, and by at most 26. Converging and vibrating the structures again in a triple-zeta basis on every atom moved 21 smaller cases' barriers by 1.2 kJ/mol (1.4%) on average, and by at most 4. The forces leave out the grid's response. Adding it, on a finer grid, moved 34 structures' free energies by 0.3 kJ/mol on average (0.4% of a typical barrier), and by at most 3.", "separate_reactants": {"about": "The zero of every level is the cluster alone at 1 mol/L, and the etchant together with its waters at 1 mol/L, each in the continuum.", "cluster": {"centre": "B5", "centre's_charge": 1.0, "centre's_neighbours": [{"atoms": "B5–O4", "group": "O(B), which leaves", "length_ang": 1.382, "bond_order": 0.9, "charge": -0.74, "hydrogen_bonds_accepted": 0}, {"atoms": "B5–O6", "group": "OH", "length_ang": 1.367, "bond_order": 1.02, "charge": -0.75, "hydrogen_bonds_accepted": 0, "angle_from_the_leaving_atom": 124}, {"atoms": "B5–O7", "group": "OH", "length_ang": 1.367, "bond_order": 1.01, "charge": -0.74, "hydrogen_bonds_accepted": 0, "angle_from_the_leaving_atom": 116}], "highest_filled_eV": -11.818, "lowest_empty_eV": 0.534}, "etchant_with_its_waters": {"molecules": "H₃O⁺ + 3 H₂O", "highest_filled_eV": -12.24, "imaginary_modes_counted_as_real_per_cm": ["30i"]}}, "mechanism": "associative: the centre takes a new group, and the bond breaks afterwards", "lowest_path_found": [{"point": "the reactants' complex", "molecules": "B₂H₄O₅ + H₃O⁺ + 3 H₂O", "energy_without_thermal_terms_by_ωB97M-V_kJ_per_mol": -35.6, "centre": "B5", "centre's_charge": 0.97, "centre's_neighbours": [{"atoms": "B5–O4", "group": "O(B), which leaves", "length_ang": 1.382, "bond_order": 0.9, "charge": -0.73, "hydrogen_bonds_accepted": 0}, {"atoms": "B5–O6", "group": "OH", "length_ang": 1.374, "bond_order": 0.99, "charge": -0.73, "hydrogen_bonds_accepted": 1, "angle_from_the_leaving_atom": 118}, {"atoms": "B5–O7", "group": "OH", "length_ang": 1.357, "bond_order": 1.05, "charge": -0.74, "hydrogen_bonds_accepted": 0, "angle_from_the_leaving_atom": 121}]}, {"point": "saddle 1", "what": "Between the two ends of its descents, B5–O8 forms.", "unstable_mode_per_cm": "227i", "that_mode_mostly_changes": ["B5–O8"], "free_energy_at_25_C_kJ_per_mol": {"ωB97M-V": 62.3, "PBE0-D3(BJ)": 63.0, "r²SCAN-D4": 58.4, "LC-ωPBE-D3(BJ)": 66.8, "CCSD(T)": 69.3, "ωB97M-V in C-PCM": 65.3}, "energy_without_thermal_terms_by_ωB97M-V_kJ_per_mol": -9.4, "centre": "B5", "centre's_charge": 0.94, "centre's_neighbours": [{"atoms": "B5–O4", "group": "O(B), which leaves", "length_ang": 1.398, "bond_order": 0.86, "charge": -0.72, "hydrogen_bonds_accepted": 0}, {"atoms": "B5–O6", "group": "OH", "length_ang": 1.412, "bond_order": 0.88, "charge": -0.71, "hydrogen_bonds_accepted": 1, "angle_from_the_leaving_atom": 112}, {"atoms": "B5–O7", "group": "OH", "length_ang": 1.389, "bond_order": 0.96, "charge": -0.76, "hydrogen_bonds_accepted": 0, "angle_from_the_leaving_atom": 121}, {"atoms": "B5–O8", "group": "OH₂", "length_ang": 1.949, "bond_order": 0.29, "charge": -0.66, "hydrogen_bonds_accepted": 1, "angle_from_the_leaving_atom": 100}]}, {"point": "intermediate 1", "what": "an adduct", "molecules": "B₂H₆O₆ + H₃O⁺ + 2 H₂O", "free_energy_at_25_C_kJ_per_mol": {"ωB97M-V": 54.2, "PBE0-D3(BJ)": 52.9, "r²SCAN-D4": 49.1, "LC-ωPBE-D3(BJ)": 55.1, "CCSD(T)": 58.7, "ωB97M-V in C-PCM": 59.4}, "energy_without_thermal_terms_by_ωB97M-V_kJ_per_mol": -22.6, "centre": "B5", "centre's_charge": 0.92, "centre's_neighbours": [{"atoms": "B5–O4", "group": "O(B), which leaves", "length_ang": 1.434, "bond_order": 0.79, "charge": -0.75, "hydrogen_bonds_accepted": 0}, {"atoms": "B5–O6", "group": "OH", "length_ang": 1.454, "bond_order": 0.8, "charge": -0.73, "hydrogen_bonds_accepted": 1, "angle_from_the_leaving_atom": 109}, {"atoms": "B5–O7", "group": "OH", "length_ang": 1.429, "bond_order": 0.88, "charge": -0.77, "hydrogen_bonds_accepted": 1, "angle_from_the_leaving_atom": 113}, {"atoms": "B5–O8", "group": "OH₂", "length_ang": 1.609, "bond_order": 0.54, "charge": -0.59, "hydrogen_bonds_accepted": 0, "angle_from_the_leaving_atom": 106}]}, {"point": "saddle 2", "what": "Between the two ends of its descents, H20 moves from O9 to O4.", "unstable_mode_per_cm": "543i", "that_mode_mostly_changes": ["O4–H20", "O9–H20"], "free_energy_at_25_C_kJ_per_mol": {"ωB97M-V": 59.4, "PBE0-D3(BJ)": 56.5, "r²SCAN-D4": 52.0, "LC-ωPBE-D3(BJ)": 56.8, "CCSD(T)": 64.9, "ωB97M-V in C-PCM": 76.7}, "energy_without_thermal_terms_by_ωB97M-V_kJ_per_mol": -3.4, "centre": "B5", "centre's_charge": 0.93, "centre's_neighbours": [{"atoms": "B5–O4", "group": "O(B), which leaves", "length_ang": 1.54, "bond_order": 0.61, "charge": -0.68, "hydrogen_bonds_accepted": 1}, {"atoms": "B5–O6", "group": "OH", "length_ang": 1.428, "bond_order": 0.86, "charge": -0.76, "hydrogen_bonds_accepted": 1, "angle_from_the_leaving_atom": 111}, {"atoms": "B5–O7", "group": "OH", "length_ang": 1.415, "bond_order": 0.91, "charge": -0.78, "hydrogen_bonds_accepted": 0, "angle_from_the_leaving_atom": 110}, {"atoms": "B5–O8", "group": "OH₂", "length_ang": 1.549, "bond_order": 0.6, "charge": -0.61, "hydrogen_bonds_accepted": 0, "angle_from_the_leaving_atom": 104}], "other_changing_bonds": [{"atoms": "O4–H20", "length_ang": 1.221, "bond_order": 0.38}, {"atoms": "O9–H20", "length_ang": 1.195, "bond_order": 0.43}]}, {"point": "intermediate 2", "what": "an adduct", "molecules": "B₂H₇O₆⁺ + 3 H₂O", "free_energy_at_25_C_kJ_per_mol": {"ωB97M-V": 59.1, "PBE0-D3(BJ)": 58.2, "r²SCAN-D4": 54.3, "LC-ωPBE-D3(BJ)": 58.0, "CCSD(T)": 63.5, "ωB97M-V in C-PCM": 67.7}, "energy_without_thermal_terms_by_ωB97M-V_kJ_per_mol": -6.6, "centre": "B5", "centre's_charge": 0.93, "centre's_neighbours": [{"atoms": "B5–O4", "group": "OH(B), which leaves", "length_ang": 1.563, "bond_order": 0.57, "charge": -0.62, "hydrogen_bonds_accepted": 0}, {"atoms": "B5–O6", "group": "OH", "length_ang": 1.428, "bond_order": 0.87, "charge": -0.76, "hydrogen_bonds_accepted": 1, "angle_from_the_leaving_atom": 110}, {"atoms": "B5–O7", "group": "OH", "length_ang": 1.412, "bond_order": 0.92, "charge": -0.78, "hydrogen_bonds_accepted": 0, "angle_from_the_leaving_atom": 105}, {"atoms": "B5–O8", "group": "OH₂", "length_ang": 1.526, "bond_order": 0.63, "charge": -0.6, "hydrogen_bonds_accepted": 0, "angle_from_the_leaving_atom": 105}]}, {"point": "saddle 3", "what": "Between the two ends of its descents, B5–O4 breaks and H16 moves from O8 to O9.", "unstable_mode_per_cm": "188i", "that_mode_mostly_changes": ["O4–B5"], "free_energy_at_25_C_kJ_per_mol": {"ωB97M-V": 62.2, "PBE0-D3(BJ)": 63.1, "r²SCAN-D4": 58.1, "LC-ωPBE-D3(BJ)": 65.2, "CCSD(T)": 67.9, "ωB97M-V in C-PCM": 68.9}, "energy_without_thermal_terms_by_ωB97M-V_kJ_per_mol": -3.5, "centre": "B5", "centre's_charge": 0.95, "centre's_neighbours": [{"atoms": "B5–O4", "group": "OH(B), which leaves", "length_ang": 1.915, "bond_order": 0.3, "charge": -0.66, "hydrogen_bonds_accepted": 0}, {"atoms": "B5–O6", "group": "OH", "length_ang": 1.391, "bond_order": 0.94, "charge": -0.74, "hydrogen_bonds_accepted": 1, "angle_from_the_leaving_atom": 101}, {"atoms": "B5–O7", "group": "OH", "length_ang": 1.379, "bond_order": 0.99, "charge": -0.75, "hydrogen_bonds_accepted": 0, "angle_from_the_leaving_atom": 102}, {"atoms": "B5–O8", "group": "OH₂", "length_ang": 1.449, "bond_order": 0.75, "charge": -0.6, "hydrogen_bonds_accepted": 0, "angle_from_the_leaving_atom": 99}], "other_changing_bonds": [{"atoms": "O8–H16", "length_ang": 1.053, "bond_order": 0.59}, {"atoms": "O9–H16", "length_ang": 1.452, "bond_order": 0.23}]}, {"point": "the products' complex", "molecules": "2 BH₃O₃ + H₃O⁺ + 2 H₂O", "energy_without_thermal_terms_by_ωB97M-V_kJ_per_mol": -39.3, "centre": "B5", "centre's_charge": 0.99, "centre's_neighbours": [{"atoms": "B5–O4", "group": "OH(B), which leaves", "length_ang": 5.585, "bond_order": 0, "charge": -0.75, "hydrogen_bonds_accepted": 0}, {"atoms": "B5–O6", "group": "OH", "length_ang": 1.368, "bond_order": 1.01, "charge": -0.74, "hydrogen_bonds_accepted": 0}, {"atoms": "B5–O7", "group": "OH", "length_ang": 1.367, "bond_order": 0.99, "charge": -0.73, "hydrogen_bonds_accepted": 1}, {"atoms": "B5–O10", "group": "OH", "length_ang": 1.379, "bond_order": 0.96, "charge": -0.73, "hydrogen_bonds_accepted": 1}]}], "barrier": {"range_over_the_methods_kJ_per_mol": 18.3, "that_range_as_percent_of_ωB97M-V's_barrier": 29, "by_ωB97M-V_it_runs": "from the separate reactants to saddle 1", "its_parts_by_ωB97M-V_kJ_per_mol": {"energy_in_a_vacuum": -15.9, "the_continuum": 6.5, "zero_point_energy": 12.6, "thermal_enthalpy": -5.2, "minus_T_times_entropy": 64.3}, "the_same_rise_by_the_structures'_B3LYP-D4_kJ_per_mol": 58.5}, "rates": [{"celsius": 25, "barrier_by_ωB97M-V_kJ_per_mol": 62.3, "log10_of_the_rate_per_second_with_1_mol_per_L_of_etchant": {"ωB97M-V": 1.9, "PBE0-D3(BJ)": 1.7, "r²SCAN-D4": 2.6, "LC-ωPBE-D3(BJ)": 1.1, "CCSD(T)": 0.7, "ωB97M-V in C-PCM": -0.6}, "log10_of_the_dilute_rate_constant_from_the_separate_reactants_by_ωB97M-V_L_per_mol_s": 1.9}, {"celsius": 80, "barrier_by_ωB97M-V_kJ_per_mol": 73.6, "log10_of_the_rate_per_second_with_1_mol_per_L_of_etchant": {"ωB97M-V": 2.0, "PBE0-D3(BJ)": 1.9, "r²SCAN-D4": 2.5, "LC-ωPBE-D3(BJ)": 1.3, "CCSD(T)": 0.9, "ωB97M-V in C-PCM": -0.1}}, {"celsius": 160, "barrier_by_ωB97M-V_kJ_per_mol": 89.9, "log10_of_the_rate_per_second_with_1_mol_per_L_of_etchant": {"ωB97M-V": 2.1, "PBE0-D3(BJ)": 2.0, "r²SCAN-D4": 2.6, "LC-ωPBE-D3(BJ)": 1.6, "CCSD(T)": 1.3, "ωB97M-V in C-PCM": 0.4}}], "another_path": {"mechanism": "associative: the centre takes a new group, and the bond breaks afterwards", "points": ["the reactants' complex", "saddle 1", "intermediate 1", {"point": "saddle 4", "what": "Between the two ends of its descents, H20 moves from O9 to O4 and H23 moves from O6 to O11.", "unstable_mode_per_cm": "522i", "that_mode_mostly_changes": ["O6–H23", "O11–H23"], "free_energy_at_25_C_kJ_per_mol": {"ωB97M-V": 65.9, "PBE0-D3(BJ)": 60.0, "r²SCAN-D4": 54.2, "LC-ωPBE-D3(BJ)": 63.2, "CCSD(T)": 72.5, "ωB97M-V in C-PCM": 69.6}, "energy_without_thermal_terms_by_ωB97M-V_kJ_per_mol": 2.0, "note": "By ωB97M-V, with the thermal terms, it lies under a neighbouring minimum, and so is no barrier from that side.", "centre": "B5", "centre's_charge": 0.93, "centre's_neighbours": [{"atoms": "B5–O4", "group": "OH(B), which leaves", "length_ang": 1.582, "bond_order": 0.55, "charge": -0.63, "hydrogen_bonds_accepted": 0}, {"atoms": "B5–O6", "group": "OH", "length_ang": 1.485, "bond_order": 0.72, "charge": -0.65, "hydrogen_bonds_accepted": 1, "angle_from_the_leaving_atom": 107}, {"atoms": "B5–O7", "group": "OH", "length_ang": 1.432, "bond_order": 0.87, "charge": -0.75, "hydrogen_bonds_accepted": 1, "angle_from_the_leaving_atom": 104}, {"atoms": "B5–O8", "group": "OH", "length_ang": 1.429, "bond_order": 0.86, "charge": -0.74, "hydrogen_bonds_accepted": 1, "angle_from_the_leaving_atom": 109}], "other_changing_bonds": [{"atoms": "O4–H20", "length_ang": 1.06, "bond_order": 0.57}, {"atoms": "O6–H23", "length_ang": 1.224, "bond_order": 0.39}, {"atoms": "O9–H20", "length_ang": 1.441, "bond_order": 0.24}, {"atoms": "O11–H23", "length_ang": 1.192, "bond_order": 0.43}]}, {"point": "intermediate 3", "what": "an adduct", "molecules": "B₂H₆O₆ + H₃O⁺ + 2 H₂O", "free_energy_at_25_C_kJ_per_mol": {"ωB97M-V": 70.2, "PBE0-D3(BJ)": 66.4, "r²SCAN-D4": 61.2, "LC-ωPBE-D3(BJ)": 69.7, "CCSD(T)": 76.5, "ωB97M-V in C-PCM": 77.6}, "energy_without_thermal_terms_by_ωB97M-V_kJ_per_mol": -0.6, "centre": "B5", "centre's_charge": 0.93, "centre's_neighbours": [{"atoms": "B5–O4", "group": "OH(B), which leaves", "length_ang": 1.676, "bond_order": 0.46, "charge": -0.64, "hydrogen_bonds_accepted": 0}, {"atoms": "B5–O6", "group": "OH", "length_ang": 1.446, "bond_order": 0.8, "charge": -0.7, "hydrogen_bonds_accepted": 1, "angle_from_the_leaving_atom": 105}, {"atoms": "B5–O7", "group": "OH", "length_ang": 1.427, "bond_order": 0.88, "charge": -0.75, "hydrogen_bonds_accepted": 1, "angle_from_the_leaving_atom": 105}, {"atoms": "B5–O8", "group": "OH", "length_ang": 1.425, "bond_order": 0.87, "charge": -0.74, "hydrogen_bonds_accepted": 1, "angle_from_the_leaving_atom": 105}]}, {"point": "saddle 5", "what": "Between the two ends of its descents, B5–O4 breaks.", "unstable_mode_per_cm": "170i", "that_mode_mostly_changes": ["O4–B5"], "free_energy_at_25_C_kJ_per_mol": {"ωB97M-V": 71.5, "PBE0-D3(BJ)": 69.7, "r²SCAN-D4": 64.7, "LC-ωPBE-D3(BJ)": 73.7, "CCSD(T)": 77.8, "ωB97M-V in C-PCM": 78.1}, "energy_without_thermal_terms_by_ωB97M-V_kJ_per_mol": -0.1, "centre": "B5", "centre's_charge": 0.94, "centre's_neighbours": [{"atoms": "B5–O4", "group": "OH(B), which leaves", "length_ang": 1.855, "bond_order": 0.34, "charge": -0.66, "hydrogen_bonds_accepted": 0}, {"atoms": "B5–O6", "group": "OH", "length_ang": 1.422, "bond_order": 0.85, "charge": -0.69, "hydrogen_bonds_accepted": 1, "angle_from_the_leaving_atom": 102}, {"atoms": "B5–O7", "group": "OH", "length_ang": 1.407, "bond_order": 0.92, "charge": -0.74, "hydrogen_bonds_accepted": 1, "angle_from_the_leaving_atom": 101}, {"atoms": "B5–O8", "group": "OH", "length_ang": 1.406, "bond_order": 0.91, "charge": -0.73, "hydrogen_bonds_accepted": 1, "angle_from_the_leaving_atom": 102}]}, "the products' complex"], "barrier_at_25_C_kJ_per_mol": {"ωB97M-V": 71.5, "PBE0-D3(BJ)": 69.7, "r²SCAN-D4": 64.7, "LC-ωPBE-D3(BJ)": 73.7, "CCSD(T)": 77.8, "ωB97M-V in C-PCM": 78.1}}, "net_reaction": {"about": "That bond's reaction with the neutral reagent, between separate molecules in the continuum with no explicit water, each at 1 mol/L but for water, which is pure. Against eight measured equilibria, ωB97M-V's net reactions are 28 kJ/mol (109%) too favourable for the four in which HF replaces a borate's OH, and 6 (47%) off on average for the rest.", "smiles": "O + OB(O)OB(O)O >> OB(O)O + OB(O)O", "free_energy_at_25_C_kJ_per_mol": {"ωB97M-V": -18.6, "PBE0-D3(BJ)": -19.8, "r²SCAN-D4": -19.2, "LC-ωPBE-D3(BJ)": -20.3, "CCSD(T)": -17.5, "ωB97M-V in C-PCM": -16.5}, "energy_without_thermal_terms_by_ωB97M-V_kJ_per_mol": -5.6}, "other_saddles_or_held_points": {"about": "These are the structures' own B3LYP-D4 energies, with no thermal terms, above the reactants' complex. None is on the paths above.", "list": [{"between": ["the products' complex", "intermediate 1"], "is_a_saddle": true, "energy_kJ_per_mol": 61.4, "changing_bonds_ang": ["O–B 2.03", "O–H 1.07", "O–H 1.41"]}]}, "starts_in_the_search": 8170, "series": ["B(OH)₂ bound to a bridge, in which what changes is the group that leaves", "B(OH)₂–OB(OH)₂ with each etchant"], "structures_ang": {"the separate cluster": ["O -1.681 0.361 0.338", "B -0.535 0.169 1.065", "O -0.560 0.254 2.427", "O 0.640 -0.108 0.405", "B 0.879 -0.234 -0.950", "O -0.086 -0.090 -1.907", "O 2.169 -0.518 -1.303", "H -2.469 0.553 0.869", "H 0.305 0.103 2.837", "H -0.958 0.109 -1.522", "H 2.296 -0.598 -2.260"], "the reactants' complex": ["O 2.908 -0.095 -1.290", "B 1.670 -0.624 -1.073", "O 1.537 -1.969 -0.814", "O 0.501 0.102 -1.088", "B 0.319 1.457 -1.289", "O 1.418 2.226 -1.586", "O -0.917 2.011 -1.208", "O 0.587 1.295 1.879", "O -2.828 0.243 -0.312", "O -0.262 -2.683 1.149", "O -1.314 -0.446 1.718", "H 2.868 0.862 -1.469", "H 2.379 -2.450 -0.813", "H 1.225 3.168 -1.705", "H -1.625 1.377 -0.947", "H 1.446 0.926 1.617", "H 0.717 1.614 2.787", "H -0.555 0.237 1.782", "H -3.026 -0.498 -0.909", "H -3.690 0.625 -0.078", "H -0.913 -3.312 0.797", "H 0.371 -2.512 0.412", "H -1.915 -0.182 0.951", "H -0.899 -1.370 1.486"], "saddle 1": ["O -0.231 1.349 -2.076", "B 0.433 0.188 -1.784", "O 0.274 -0.908 -2.612", "O 1.241 0.001 -0.711", "B 1.639 0.691 0.438", "O 1.525 -0.105 1.599", "O 2.695 1.595 0.410", "O 0.144 1.927 0.622", "O -0.347 -2.905 -0.714", "O -0.602 -1.552 1.434", "O -2.178 0.500 1.032", "H -0.133 2.003 -1.361", "H -0.329 -0.747 -3.354", "H 1.846 0.311 2.412", "H 2.798 2.028 -0.450", "H -0.713 1.496 0.863", "H 0.315 2.608 1.292", "H -2.710 0.484 0.219", "H -0.515 -2.102 0.560", "H -1.146 -3.404 -0.947", "H -1.296 -0.834 1.278", "H 0.271 -1.042 1.573", "H -2.799 0.720 1.746", "H -0.179 -2.301 -1.471"], "intermediate 1": ["O -0.219 3.179 -0.393", "B -0.820 1.945 -0.405", "O -2.179 1.844 -0.165", "O -0.160 0.781 -0.634", "B 1.251 0.562 -0.492", "O 1.530 0.125 0.867", "O 2.035 1.647 -0.989", "O 1.591 -0.715 -1.410", "O 0.029 -2.770 -0.776", "O -0.250 -1.543 1.564", "O -2.485 -0.312 1.595", "H 0.733 3.079 -0.591", "H -2.615 2.696 -0.009", "H 2.456 -0.109 1.030", "H 2.953 1.631 -0.681", "H 1.012 -1.518 -1.227", "H 1.530 -0.524 -2.362", "H -2.455 0.480 1.010", "H -0.256 -2.118 0.744", "H -0.766 -2.853 -1.330", "H -1.151 -1.033 1.591", "H 0.499 -0.852 1.371", "H -2.710 0.024 2.477", "H 0.447 -3.647 -0.785"], "saddle 2": ["O -0.579 2.201 -1.582", "B -0.649 0.846 -1.690", "O -1.626 0.221 -2.410", "O 0.277 0.017 -1.064", "B 1.345 0.430 -0.034", "O 1.655 1.821 -0.135", "O 2.469 -0.424 -0.122", "O 0.640 0.261 1.335", "O -0.180 -2.349 -0.951", "O -0.154 -2.268 1.710", "O -1.417 1.807 1.609", "H 0.218 2.442 -1.056", "H -2.238 0.837 -2.842", "H 2.433 1.969 -0.692", "H 2.248 -1.364 -0.190", "H -1.050 -2.572 -1.326", "H 0.342 -0.675 1.525", "H -0.163 0.876 1.468", "H -0.242 -2.483 0.038", "H 0.020 -1.176 -1.070", "H -0.999 -2.369 2.179", "H 0.475 -2.839 2.181", "H -1.318 2.458 2.323", "H -1.505 2.334 0.797"], "intermediate 2": ["O -0.839 2.142 -1.585", "B -0.892 0.794 -1.704", "O -1.868 0.133 -2.379", "O 0.096 -0.012 -1.110", "B 1.214 0.429 -0.111", "O 1.472 1.826 -0.257", "O 2.263 -0.494 -0.313", "O 0.596 0.262 1.274", "O -0.339 -2.442 -0.961", "O -0.013 -2.262 1.760", "O -1.459 1.757 1.686", "H -0.031 2.402 -1.085", "H -2.520 0.723 -2.788", "H 2.178 1.987 -0.901", "H 3.014 -0.324 0.272", "H -0.216 -2.573 0.011", "H 0.351 -0.687 1.503", "H -0.208 0.865 1.465", "H 0.350 -2.975 -1.391", "H -0.084 -1.072 -1.114", "H -0.804 -2.412 2.305", "H 0.700 -2.755 2.199", "H -1.642 2.245 0.865", "H -1.319 2.442 2.360"], "saddle 3": ["O 2.108 1.093 1.162", "B 1.769 0.744 -0.112", "O 2.697 0.338 -1.026", "O 0.439 0.792 -0.499", "B -1.071 0.834 0.678", "O -0.568 1.591 1.732", "O -2.080 1.236 -0.171", "O -1.145 -0.578 0.998", "O -1.458 -2.069 -0.989", "O 0.771 -1.520 2.389", "O -0.274 -0.362 -2.795", "H 1.313 1.377 1.661", "H 3.604 0.343 -0.682", "H -0.727 2.542 1.631", "H -2.100 2.191 -0.328", "H -1.313 -1.220 0.180", "H 0.230 0.422 -1.401", "H -0.386 -0.952 1.586", "H -2.391 -2.236 -1.197", "H -1.105 -1.534 -1.741", "H 0.571 -1.585 3.337", "H 1.513 -0.892 2.328", "H -0.839 0.157 -3.390", "H 0.441 -0.710 -3.353"], "the products' complex": ["O 0.980 -2.086 1.187", "B -0.243 -2.134 1.772", "O -1.212 -1.186 1.470", "O -0.565 -3.113 2.675", "B 1.744 1.275 0.105", "O 2.451 1.437 1.264", "O 1.559 0.029 -0.428", "O -0.007 -0.468 -2.621", "O -1.578 2.393 -0.664", "O 1.212 2.383 -0.522", "O -1.877 -0.105 -0.833", "H 1.140 -1.315 0.593", "H -2.035 -1.309 1.969", "H 2.799 0.607 1.625", "H 1.051 -0.024 -1.270", "H -0.080 0.143 -3.373", "H 0.140 -1.347 -3.008", "H -1.576 -0.534 0.028", "H -0.598 2.479 -0.605", "H -1.925 2.790 0.151", "H 1.466 3.216 -0.095", "H -1.806 0.931 -0.716", "H -1.205 -0.338 -1.551", "H 0.165 -3.726 2.847"], "saddle 4": ["O 0.196 3.031 1.477", "B 0.245 1.716 1.792", "O 0.169 1.240 3.062", "O 0.386 0.744 0.782", "B 0.287 0.923 -0.787", "O -1.126 0.667 -1.165", "O 0.681 2.283 -1.004", "O 1.069 -0.098 -1.410", "O 0.433 -1.616 1.607", "O 0.325 -2.635 -0.902", "O -2.045 -1.563 -1.039", "H 0.325 3.144 0.506", "H 0.097 1.938 3.731", "H -1.745 1.323 -0.806", "H 0.494 2.583 -1.905", "H 1.240 -1.800 2.113", "H 2.016 0.092 -1.351", "H -1.226 -2.151 -1.042", "H 0.703 -3.362 -1.419", "H 0.423 -0.258 1.126", "H 0.737 -1.790 -1.221", "H -2.544 -1.763 -1.849", "H -1.613 -0.454 -1.104", "H 0.474 -2.193 0.806"], "intermediate 3": ["O -1.053 3.112 -0.230", "B -1.480 1.837 -0.412", "O -2.793 1.499 -0.534", "O -0.552 0.791 -0.484", "B 1.077 0.856 -0.094", "O 1.143 0.606 1.328", "O 1.481 2.187 -0.416", "O 1.673 -0.229 -0.799", "O -1.562 -1.546 -0.743", "O 0.863 -2.677 -0.052", "O 0.466 -1.619 2.207", "H -0.069 3.135 -0.223", "H -3.392 2.260 -0.500", "H 0.881 1.370 1.863", "H 1.689 2.299 -1.355", "H -0.822 -2.179 -0.620", "H 1.702 -0.089 -1.757", "H 0.605 -2.194 1.357", "H 1.465 -3.425 -0.185", "H -0.952 -0.152 -0.604", "H 1.299 -1.863 -0.425", "H -0.482 -1.641 2.433", "H 0.710 -0.634 1.887", "H -1.897 -1.705 -1.640"], "saddle 5": ["O -1.077 3.104 -0.234", "B -1.516 1.827 -0.416", "O -2.844 1.522 -0.514", "O -0.601 0.788 -0.506", "B 1.199 0.869 -0.067", "O 1.178 0.624 1.334", "O 1.514 2.195 -0.418", "O 1.724 -0.219 -0.786", "O -1.613 -1.610 -0.749", "O 0.863 -2.670 -0.057", "O 0.443 -1.620 2.190", "H -0.096 3.125 -0.228", "H -3.420 2.300 -0.457", "H 0.946 1.404 1.860", "H 1.721 2.306 -1.357", "H -0.850 -2.215 -0.637", "H 1.817 -0.052 -1.734", "H 0.593 -2.186 1.327", "H 1.469 -3.420 -0.160", "H -0.996 -0.137 -0.618", "H 1.310 -1.866 -0.431", "H -0.510 -1.629 2.395", "H 0.705 -0.650 1.901", "H -1.959 -1.790 -1.637"]}, "run_times": ["search by a learned potential (OrbMol-v2) plus a model of solvation (24 atoms): 557 s on 32 vCPUs (AMD EPYC).", "convergence of saddles, with the descents to their ends, by B3LYP-D4 in C-PCM water, in PySCF, 6 runs (24 atoms): 242 to 1,221 s each on 8 vCPUs (AMD EPYC, Intel Xeon).", "relaxation of the lowest candidates by B3LYP-D4 in C-PCM water, in PySCF, 5 runs (24 atoms): 271 to 359 s each on 8 vCPUs (AMD EPYC).", "vibrations by B3LYP-D4 in C-PCM water, in PySCF, 10 runs (24 atoms): 341 to 774 s each on 16 vCPUs (AMD EPYC, Intel Xeon).", "def2-TZVPD single points in PySCF, in four functionals in SMD water, and in ωB97M-V also in C-PCM and a vacuum, 17 runs (3 to 24 atoms): 18 to 888 s each on 4 vCPUs (AMD EPYC, Intel Xeon).", "search by a learned potential (OrbMol-v2) plus a model of solvation, 2 runs (11 to 13 atoms): 87 to 310 s each on 16 vCPUs (AMD EPYC).", "relaxation of the lowest candidates by B3LYP-D4 in C-PCM water, in PySCF, 4 runs (3 to 13 atoms): 17 to 218 s each on 4 vCPUs (AMD EPYC).", "vibrations by B3LYP-D4 in C-PCM water, in PySCF, 4 runs (3 to 13 atoms): 7 to 202 s each on 4 vCPUs (AMD EPYC, Intel Xeon).", "search by a learned potential (OrbMol-v2) plus a model of solvation, 2 runs (3 to 7 atoms): 10 to 184 s each on 4 vCPUs (AMD EPYC)."]}